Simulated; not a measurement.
{"formula": "MnNi6Sb", "space_group": "P-6m2", "property": "magnetic moments under pressure", "method": {"name": "r²SCAN, from cells of slightly less and more volume with the shape and atoms relaxed, at 0 K", "program": "dft", "known_error": "In our tests of r²SCAN on three strongly magnetic metals, the net moment's fall with pressure was within 12% of the measured one in two of them, but three times too small in YFe₂, and in 29 crystals whose d ln m/d ln V was 1 or more, another meta-GGA found no magnetic order in half, and typically differed by a factor of two in the rest."}, "notes": ["The values leave out spin–orbit coupling.", "The remaining notes are on the crystal's structure and ground state.", "r²SCAN can give a metal moments that are too large, or that the real one lacks, and can choose the wrong order."], "values": {"log_moment_slope_with_log_volume": 0.85, "hydrostatic_bulk_modulus_GPa": 181}, "structure": {"cell": {"a": 5.155, "c": 4.158}, "sites": [["Mn", "1a", 0, 0, 0], ["Ni", "3j", 0.5074, 0.4926, 0], ["Ni", "3k", 0.8291, 0.1709, 0.5], ["Sb", "1d", "1/3", "2/3", 0.5]], "relaxed_in": "r²SCAN", "starting_structure": "a calculated one from the Alexandria database"}, "ground_state": {"method": "r²SCAN", "program": "dft", "energy_above_hull_meV_per_atom": 58, "magnetic_order": "ferromagnetic"}, "notes_on_the_results": {"notes": ["With 2% less and more volume (steps of 0.02 in ln V), and the shape and atoms relaxed, in the same magnetic order, the pressure changes by +3.80 and −3.44 GPa, which is a bulk modulus of 181 GPa. Each 1% of volume changes a by 0.35% and c by 0.31%.", "The integral of the spin density's size, which is 0.94 μB per atom, changes by −1.73% when squeezed and by +1.67% when stretched, so d ln m/d ln V is 0.85. The net moment changes by −0.100 and +0.097 μB per formula unit."]}, "run_times": {"this_property": ["r²SCAN relaxation in a fixed cell, 5 runs (8 atoms, 1,200 k-points, spin-polarised): from 22 s (1 step) to 59 s (3 steps) on 16 vCPUs (Intel Xeon), summing to 3.0 min."]}}